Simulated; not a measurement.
{"material": "amorphous SiO₂/largely crystalline HfO₂ with an oxide layer of Ti", "family": "dipole layers between amorphous silica and largely crystalline hafnia", "design": {"dopant": "Ti", "codopant": null, "share": 50}, "added_cations_1e14_per_cm2": {"Ti": 7.26}, "method": "Learned potentials made this structure. NEP89 quenched the two films, and PET-MAD relaxed them, and then, with every mass set to 25 u, melted the middle of the stack at 5000 K, held it at 3200 K for 4.5 ps, cooled it to 1400 K in 9 ps and then to 100 K, and relaxed it. r²SCAN at 500 eV (PAW, Γ point, dipole correction) then relaxed it for up to 12 steps, towards 0.12 eV/Å. Atoms tagged 0 stayed where the potentials put them, and those tagged 2 moved as one body. The undoped stacks' and crystalline oxides' values were calculated beforehand in the DFT code, with the same PAW files. A threshold shift is the vacuum step of a blank, which is the same stack with a layer of HfO₂, less this stack's.", "check_against_measurements": "This method missed its check: for six elements, differences between mean shifts were 0.32 V off, where 0.25 was allowed and predicting no change gives 0.44. That supports a large change's direction, and not its size. The other quantities are unchecked. Measured with Ti alone, in other stacks: about +0.25 V for 1 nm of its oxide (Maeng et al., Applied Physics Letters 96, 082905, 2010).", "limits": "There is no silicon channel, gate metal or fixed charge, and the layer was put at the interface by hand. The potentials have no explicit long-range electrostatics. PET-MAD's energies favour large dipoles more than r²SCAN's do, so it probably exaggerates differences between layers. The slab's free faces can set its gap. The melt's height is fixed by an assumed volume for each oxide, which the added thickness mostly repeats.", "note": "This is one small glass. Its step scatters from glass to glass by 0.6 to 1.2 V, depending on the layer, so only the mean of many is a prediction. A state's shares are as the DFT code divides it among the atoms, and another division would give other shares.", "zero_of_the_shifts": "The blank only adds HfO₂ to HfO₂, which should shift nothing, yet its vacuum step lies 0.26 ± 0.05 V from that of the stack with no layer, for an unknown cause. So the zero of these shifts is unsure by about that much, and those from the blank were mostly more negative than the measured ones. This layer's mean shift is negative from the blank and positive from the stack with no layer, so the calculation doesn't show which way it moves a threshold.", "threshold_shift_of_all_cells_V": {"mean": -0.029, "standard_error": 0.062, "cells": 127, "mean_from_the_stack_with_no_layer": 0.234}, "r2SCAN": {"vacuum_step_hafnia_less_silica_eV": -2.027, "slab_gap_eV": 3.183, "highest_filled_state_shares": {"O": 0.95, "Si": 0.01, "Hf": 0.03, "Ti": 0.01}, "lowest_empty_state_shares": {"O": 0.2, "Si": 0.0, "Hf": 0.04, "Ti": 0.76}, "threshold_shift_V": 0.028, "largest_force_left_eV_per_angstrom": 0.106, "dopants": {"Ti": {"effective_coordination_number": 4.27, "oxygen_bond_angstrom": 1.864, "share_of_its_oxygens_on_Si": 0.31, "share_of_its_oxygens_on_Hf": 0.55}}, "Si_O_Si_bridges": 42, "oxygens_on_one_Si": 12, "O_O_bonds": 0}, "HSE06_on_that_structure": {"vacuum_step_hafnia_less_silica_eV": -2.17, "slab_gap_eV": 4.451}, "structure_from_the_learned_potentials": {"cell_angstrom": [10.5, 10.5, 29.0], "elements": "O O O O Si O O Si O O O Si O O Si O O Si O O O O O O O O O O Si O Si O Si O O Si O Si O O O O Si O Si O O Si O O Si Si Si O O Si O O O O O Si Si O Si Si O Si Si Si O O O O O O O O O O O Hf Hf O Hf Hf O O O O O O O O O O O O O Hf O Hf O Hf O O O Hf O O O O Hf O O O O O Hf O Hf O Hf Hf Hf Hf Hf Hf Hf Hf O O O Hf Hf O O Hf O O O Hf O Hf Ti Ti Ti O O O Ti O O Ti Ti O O O O O Ti O O O O O Ti O", "tags": "101111010100111100110011010010011000100010010101010101110000000101001001112111112221212111222121222222121211122211112212112111112122122222221112111111111111111111111111", "positions_angstrom": [[1.198, 2.203, 9.71], [8.316, 8.392, 5.499], [5.814, 4.545, 11.186], [3.442, 7.86, 15.071], [0.325, 3.21, 10.668], [9.115, 5.114, 13.431], [6.318, 6.711, 5.32], [4.623, 3.648, 10.469], [1.421, 1.264, 5.574], [6.646, 0.332, 10.439], [6.534, 1.057, 5.999], [5.37, 5.598, 6.012], [4.399, 9.67, 10.28], [4.112, 4.764, 9.414], [8.418, 7.327, 11.0], [0.062, 2.381, 12.024], [9.181, 1.003, 5.64], [1.27, 0.757, 8.871], [9.748, 8.656, 18.004], [9.469, 3.565, 9.824], [0.269, 9.429, 5.775], [5.67, 9.144, 5.807], [7.101, 6.759, 11.769], [3.378, 7.429, 9.231], [2.613, 5.385, 7.615], [6.923, 5.035, 15.21], [7.86, 4.992, 8.176], [8.038, 2.604, 7.357], [5.67, 5.988, 11.988], [3.978, 0.631, 5.775], [2.709, 4.539, 6.231], [9.093, 6.14, 10.113], [3.742, 8.213, 10.63], [3.137, 3.019, 6.528], [5.168, 0.045, 8.072], [8.206, 8.943, 8.399], [1.173, 10.062, 9.911], [0.126, 0.5, 6.158], [1.202, 4.577, 5.638], [2.591, 0.856, 7.944], [3.613, 3.3, 11.717], [9.595, 8.329, 7.82], [6.825, 8.054, 6.081], [5.093, 5.581, 13.47], [2.78, 1.459, 6.443], [4.87, 2.11, 9.81], [8.992, 4.563, 5.837], [8.513, 5.362, 14.957], [10.44, 6.802, 5.846], [8.37, 1.109, 12.299], [10.389, 5.257, 6.319], [1.672, 10.024, 11.476], [3.793, 6.082, 8.456], [9.626, 7.508, 12.07], [0.781, 4.679, 11.244], [6.888, 0.465, 12.051], [3.939, 5.173, 5.343], [8.042, 10.459, 7.833], [7.034, 8.044, 7.71], [0.086, 0.824, 7.77], [4.993, 6.322, 7.412], [9.786, 8.22, 6.205], [7.77, 4.099, 6.826], [8.17, 8.61, 10.003], [9.235, 4.966, 9.046], [5.216, 0.466, 9.647], [6.305, 4.276, 6.168], [5.329, 0.082, 6.449], [9.922, 1.123, 12.768], [7.97, 1.132, 6.722], [10.423, 5.112, 7.954], [2.993, 4.814, 15.507], [5.188, 1.349, 17.997], [3.14, 1.233, 16.621], [5.779, 7.02, 23.626], [9.735, 6.87, 20.107], [10.194, 3.512, 20.061], [8.478, 9.811, 16.022], [6.844, 5.758, 18.748], [4.997, 2.889, 14.636], [8.542, 1.769, 21.863], [1.822, 8.766, 23.252], [4.408, 0.017, 22.153], [5.552, 1.253, 12.57], [9.656, 3.519, 22.153], [8.489, 5.026, 19.395], [5.82, 5.264, 21.67], [2.802, 0.653, 11.74], [7.272, 1.936, 16.184], [4.699, 7.122, 19.941], [8.221, 7.015, 23.678], [2.97, 0.017, 23.677], [3.293, 5.267, 21.864], [2.643, 4.8, 18.516], [0.529, 7.019, 23.624], [1.214, 6.371, 13.636], [5.779, 3.516, 23.628], [0.572, 8.765, 21.667], [2.97, 3.516, 23.68], [1.821, 5.266, 23.252], [8.221, 0.016, 23.676], [7.074, 8.766, 23.253], [7.633, 3.214, 19.352], [1.822, 1.764, 23.252], [4.017, 9.275, 17.977], [0.57, 5.267, 21.666], [9.751, 10.427, 20.01], [5.486, 9.0, 19.483], [4.743, 6.379, 17.067], [3.293, 1.768, 21.864], [8.544, 8.766, 21.863], [8.541, 5.268, 21.862], [0.537, 8.634, 19.599], [5.51, 10.436, 15.578], [1.646, 10.276, 19.047], [1.823, 7.212, 19.501], [8.22, 3.518, 23.68], [5.82, 1.759, 21.67], [4.907, 5.415, 18.845], [0.569, 1.758, 21.668], [6.123, 2.047, 19.642], [10.04, 5.23, 18.207], [7.072, 1.765, 23.254], [10.132, 8.312, 16.055], [4.857, 8.211, 16.391], [0.986, 5.437, 19.51], [2.75, 3.423, 17.075], [9.294, 2.289, 16.053], [4.407, 3.518, 22.156], [0.368, 1.637, 19.463], [2.97, 7.016, 23.678], [5.821, 8.764, 21.67], [4.369, 0.16, 20.055], [9.658, 0.018, 22.151], [7.073, 5.266, 23.254], [3.293, 8.767, 21.863], [0.53, 3.519, 23.622], [4.408, 7.019, 22.153], [5.78, 0.018, 23.626], [0.529, 0.017, 23.624], [9.495, 1.347, 17.892], [8.303, 10.087, 18.165], [10.01, 1.378, 14.389], [9.658, 7.017, 22.151], [5.492, 1.79, 16.174], [3.799, 1.817, 12.735], [6.978, 9.58, 14.844], [7.016, 0.104, 19.629], [6.666, 8.777, 17.907], [6.399, 7.988, 15.144], [10.461, 5.877, 12.462], [4.784, 3.664, 17.005], [2.555, 1.589, 14.08], [1.605, 0.993, 15.436], [2.268, 6.502, 15.126], [2.209, 2.174, 18.808], [4.791, 3.575, 19.967], [8.968, 6.867, 15.366], [4.628, 7.12, 11.418], [0.926, 2.506, 16.344], [5.138, 4.661, 15.096], [0.36, 10.308, 12.419], [6.999, 9.651, 13.011], [9.215, 4.179, 15.83], [0.9, 9.836, 15.61], [1.135, 7.058, 16.387], [3.298, 0.494, 18.449], [2.413, 8.566, 11.538]]}, "structure_after_r2SCAN": {"cell_angstrom": [10.5, 10.5, 29.0], "elements": "O O O O Si O O Si O O O Si O O Si O O Si O O O O O O O O O O Si O Si O Si O O Si O Si O O O O Si O Si O O Si O O Si Si Si O O Si O O O O O Si Si O Si Si O Si Si Si O O O O O O O O O O O Hf Hf O Hf Hf O O O O O O O O O O O O O Hf O Hf O Hf O O O Hf O O O O Hf O O O O O Hf O Hf O Hf Hf Hf Hf Hf Hf Hf Hf O O O Hf Hf O O Hf O O O Hf O Hf Ti Ti Ti O O O Ti O O Ti Ti O O O O O Ti O O O O O Ti O", "tags": "101111010100111100110011010010011000100010010101010101110000000101001001112111112221212111222121222222121211122211112212112111112122122222221112111111111111111111111111", "positions_angstrom": [[1.204, 2.182, 9.695], [8.316, 8.392, 5.499], [5.951, 4.562, 11.088], [3.759, 7.626, 14.878], [0.388, 3.246, 10.62], [9.352, 5.038, 13.101], [6.318, 6.711, 5.32], [4.725, 3.67, 10.428], [1.421, 1.264, 5.574], [6.812, 0.413, 10.292], [6.534, 1.057, 5.999], [5.37, 5.598, 6.012], [4.605, 9.637, 10.304], [4.137, 4.771, 9.408], [8.504, 7.359, 10.999], [0.218, 2.49, 12.041], [9.181, 1.003, 5.64], [1.27, 0.757, 8.871], [10.154, 8.366, 17.692], [9.481, 3.579, 9.854], [0.269, 9.429, 5.775], [5.67, 9.144, 5.807], [7.227, 6.751, 11.794], [3.429, 7.436, 9.244], [2.613, 5.385, 7.615], [7.253, 4.841, 14.919], [7.86, 4.992, 8.176], [8.038, 2.604, 7.357], [5.802, 5.971, 11.942], [3.978, 0.631, 5.775], [2.709, 4.539, 6.231], [9.166, 6.151, 10.116], [3.878, 8.211, 10.622], [3.137, 3.019, 6.528], [5.168, 0.045, 8.072], [8.206, 8.943, 8.399], [1.251, 10.008, 9.85], [0.126, 0.5, 6.158], [1.202, 4.577, 5.638], [2.591, 0.856, 7.944], [3.77, 3.333, 11.72], [9.595, 8.329, 7.82], [6.825, 8.054, 6.081], [5.242, 5.515, 13.415], [2.78, 1.459, 6.443], [4.95, 2.12, 9.801], [8.992, 4.563, 5.837], [8.823, 5.206, 14.652], [10.44, 6.802, 5.846], [8.53, 1.193, 12.185], [10.389, 5.257, 6.319], [1.808, 10.036, 11.388], [3.793, 6.082, 8.456], [9.763, 7.574, 12.005], [0.962, 4.718, 11.027], [7.09, 0.475, 11.895], [3.939, 5.173, 5.343], [8.042, 10.459, 7.833], [7.034, 8.044, 7.71], [0.086, 0.824, 7.77], [4.993, 6.322, 7.412], [9.786, 8.22, 6.205], [7.77, 4.099, 6.826], [8.194, 8.615, 9.997], [9.235, 4.966, 9.046], [5.316, 0.478, 9.624], [6.305, 4.276, 6.168], [5.329, 0.082, 6.449], [10.08, 1.169, 12.672], [7.97, 1.132, 6.722], [10.423, 5.112, 7.954], [3.244, 4.582, 15.339], [5.533, 1.081, 17.728], [3.487, 0.957, 16.351], [6.223, 6.686, 23.328], [10.155, 6.535, 19.8], [10.604, 3.176, 19.776], [8.836, 9.549, 15.754], [7.257, 5.394, 18.428], [5.247, 2.747, 14.534], [8.986, 1.434, 21.566], [2.266, 8.431, 22.954], [4.852, -0.318, 21.855], [5.729, 1.166, 12.472], [10.1, 3.184, 21.855], [8.895, 4.702, 19.123], [6.264, 4.929, 21.372], [2.935, 0.687, 11.57], [7.622, 1.793, 16.005], [5.124, 6.775, 19.608], [8.665, 6.68, 23.38], [3.414, -0.318, 23.379], [3.737, 4.932, 21.567], [3.051, 4.5, 18.284], [0.973, 6.684, 23.326], [1.418, 6.337, 13.451], [6.223, 3.182, 23.33], [1.016, 8.43, 21.369], [3.414, 3.182, 23.382], [2.265, 4.932, 22.954], [8.665, -0.319, 23.379], [7.518, 8.431, 22.956], [8.048, 2.881, 19.053], [2.266, 1.43, 22.955], [4.447, 8.967, 17.666], [1.014, 4.932, 21.368], [10.184, 10.099, 19.737], [5.888, 8.654, 19.17], [5.226, 6.004, 16.637], [3.737, 1.433, 21.566], [8.988, 8.431, 21.565], [8.985, 4.933, 21.564], [0.946, 8.328, 19.282], [5.922, 10.248, 15.316], [2.037, 9.957, 18.693], [2.221, 6.905, 19.188], [8.664, 3.183, 23.382], [6.264, 1.424, 21.372], [5.329, 5.029, 18.528], [1.013, 1.423, 21.37], [6.545, 1.708, 19.349], [10.441, 4.845, 17.916], [7.516, 1.43, 22.956], [10.503, 8.078, 15.726], [5.261, 7.906, 16.089], [1.381, 5.136, 19.232], [3.112, 3.164, 16.827], [9.62, 2.2, 15.939], [4.851, 3.183, 21.859], [0.784, 1.31, 19.168], [3.414, 6.681, 23.38], [6.265, 8.43, 21.372], [4.772, -0.18, 19.764], [10.102, -0.317, 21.853], [7.517, 4.932, 22.957], [3.737, 8.432, 21.565], [0.974, 3.184, 23.324], [4.852, 6.684, 21.856], [6.224, -0.317, 23.328], [0.973, -0.318, 23.326], [9.856, 1.032, 17.658], [8.703, 9.768, 17.85], [10.186, 1.266, 14.301], [10.102, 6.682, 21.853], [5.851, 1.591, 15.917], [3.98, 1.78, 12.6], [7.345, 9.392, 14.544], [7.406, -0.223, 19.311], [7.062, 8.419, 17.604], [6.73, 7.795, 14.759], [10.661, 5.927, 12.225], [5.145, 3.445, 16.866], [2.735, 1.577, 13.935], [1.908, 0.786, 15.272], [2.566, 6.275, 14.887], [2.656, 1.852, 18.589], [5.235, 3.255, 19.691], [9.261, 6.695, 15.1], [4.745, 7.096, 11.402], [1.244, 2.27, 16.262], [5.461, 4.575, 15.007], [0.496, 10.357, 12.305], [7.301, 9.59, 12.722], [9.583, 4.048, 15.486], [1.256, 9.613, 15.276], [1.474, 6.826, 16.179], [3.708, 0.206, 18.174], [2.556, 8.594, 11.529]]}, "run_times": ["melt and quench of 2 cells with the learned potential PET-MAD, 64 runs (168 atoms): 2,288 to 5,323 s each on 4 vCPUs (AMD EPYC, Intel Xeon).", "r²SCAN relaxation, 128 runs (168 atoms): 71 to 881 s each on 16 vCPUs (AMD EPYC, Intel Xeon).", "HSE06 single point, 4 runs (168 atoms): 429 to 846 s each on 16 vCPUs (AMD EPYC, Intel Xeon)."]}